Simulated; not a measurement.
{"formula": "BaLaCu2Sb2", "space_group": "P-3m1", "property": "plasma frequency and Fermi velocity", "method": {"name": "r²SCAN+rVV10", "program": "The DFT code and BoltzTraP2 26.3.1", "known_error": "In our tests on 28 metals, its plasma frequencies missed the measured ones by 13% in the median and were mostly too high, most of all in the magnets Fe and FeSn, at 1.7 and 2.6 times the measured."}, "notes": ["BoltzTraP2 interpolated the bands from 414 irreducible k-points. The sums over the Fermi surface are at 300 K, without spin–orbit coupling. The plasma frequency is Drude's, unscreened. All electrons are taken to have one mean free path λ, which isn't calculated. Correlations that make electrons heavier are left out."], "values": {"plasma_frequency_eV": 2.15, "rms_fermi_velocity_1e5_m_per_s": 3.0, "resistivity_times_mean_free_path_1e-16_ohm_m2": 34.8, "lowest_plasma_frequency_eV": 0.38, "highest_plasma_frequency_eV": 2.62, "resistivity_times_mean_free_path_along_best_axis_1e-16_ohm_m2": 23.6, "resistivity_times_mean_free_path_along_worst_axis_1e-16_ohm_m2": 722}, "structure": {"cell": {"a": 4.461, "c": 9.239}, "sites": [["Ba", "1a", 0, 0, 0], ["La", "1b", 0, 0, 0.5], ["Cu", "2d", "1/3", "2/3", 0.289], ["Sb", "2d", "1/3", "2/3", 0.7368]], "relaxed_in": "r²SCAN+rVV10", "starting_structure": "a calculated one from the Alexandria database"}, "ground_state": {"method": "r²SCAN+rVV10", "program": "dft", "energy_above_hull_meV_per_atom": 51, "magnetic_order": "none"}, "notes_on_the_results": {"notes": ["The plasma frequency is 2.62 eV in the ab plane and 0.38 along c, with a root mean square of 2.15. On their own k-mesh, these sums have 0.52 states per eV and atom at the Fermi level.", "The resistivity times λ is 23.6 × 10⁻¹⁶ Ω m² in the ab plane and 722 along c, with a harmonic mean of 34.8."]}, "run_times": {"this_property": ["r²SCAN+rVV10 single point with band energies (6 atoms, 375 k-points, bands at 60 k-points): 14 s on 4 vCPUs (AMD EPYC).", "r²SCAN+rVV10 single point with band energies, 4 runs (6 atoms, 375 k-points): from 7 s to 14 s (both of those: bands at 320 k-points) on 16 vCPUs, summing to 44 s.", "BoltzTraP2, band interpolation and Boltzmann transport, 3 runs (6 atoms, 4 bands): from 3 s (60 irreducible k-points) to 5 s (165 irreducible k-points) on 4 vCPUs (AMD EPYC), summing to 12 s.", "Together these used 13 vCPU-minutes."]}}